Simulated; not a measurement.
{"formula": "Sc8Co2Ru", "space_group": "C2/m", "property": "optical response and colour of a metal", "method": {"name": "r²SCAN", "program": "dft", "known_error": "In our tests on 21 metals, its reflectance near 633 nm missed the measured one by 4 percentage points in the median, but by 19 to 28 in copper, TiN and AuAl₂, and in an earlier test by 38 in VN."}, "notes": ["The spectrum is that of independent particles, without local fields or spin–orbit coupling. The free electrons' damping isn't calculated, but taken as 0.1 eV. The transitions between bands are smeared by 0.1 eV, and their lifetimes, which would smooth peaks and dips, are left out.", "A reflectance is a flat surface's at normal incidence, and the colour is that of its mirror reflection in daylight. They and ε are means over polarisations. The film is free-standing and has that mean ε, and the sunlight is AM1.5G. The sphere is far smaller than the wavelength, and a value for a range is a mean over photon energy.", "The lowest plasmon is taken as the first energy at which ε₁ rises through zero with an ε₂ under 2, or under 5 if that zero is sharp. The strongest peak of energy loss can lie far higher. Over 8 eV ε₁ often grazes zero, so the plasmon can be many eV wide, and another zero could have counted. Its energy hasn't been tested against measurement.", "The remaining notes are on the crystal's structure and ground state.", "r²SCAN puts the magnetic metals Cr, Fe and Co too low in energy beside many of their compounds, so one that has been made can seem unstable, most of all where that element is among its competing phases."], "structure": {"cell": {"a": 15.64, "b": 4.604, "c": 6.247, "beta": 108.36}, "sites": [["Sc", "4i", 0.0985, 0, 0.4601], ["Sc", "4i", 0.1719, 0, 0.9712], ["Sc", "4i", 0.3028, 0, 0.687], ["Sc", "4i", 0.4663, 0, 0.2067], ["Co", "4i", 0.3174, 0, 0.3111], ["Ru", "2a", 0, 0, 0]], "relaxed_in": "r²SCAN", "starting_structure": "a calculated one from the Alexandria database"}, "values": {"unscreened_plasma_energy_of_free_electrons_eV": 2.29, "least_unscreened_plasma_energy_over_polarisations_eV": 1.57, "polarisation_of_plasmon_and_onset": "in the direction in which the crystal conducts best", "lowest_plasmon_eV": 13.18, "interband_onset_eV": null, "reflectance_percent": {"450 nm": 52, "550 nm": 51, "633 nm": 49, "650 nm": 49}, "permittivity_at_633_nm": {"ε1": 7.1, "ε2": 19}, "interband_ε2": {"0.5 eV": 46, "0.75 eV": 31, "1 eV": 21, "1.25 eV": 21, "1.5 eV": 22, "2 eV": 19, "3 eV": 18, "5 eV": 6.6}, "colour_CIELAB": {"L*": 77, "a*": -1, "b*": -2, "C*": 2}, "sunlight_absorbed_by_an_opaque_piece_percent": 48, "daylight_through_a_10_nm_film_percent": 22, "width_of_hyperbolic_range_eV": 0.0, "absorption_of_a_small_sphere_in_water_um2_per_um3": {"400 to 700 nm": 12, "700 to 1350 nm": 5.3}, "mean_interband_ε2_from_800_to_2500_nm": 26}, "ground_state": {"method": "r²SCAN", "program": "dft", "energy_above_hull_meV_per_atom": 39, "magnetic_order": "none"}, "notes_on_the_results": {"notes": ["The free electrons' plasma energy is 2.29 eV (2.8 along b, 2.3 along c and 1.6 perpendicular to the bc plane). The plasmon is given for light polarised in the direction in which the crystal conducts best. That polarisation's ε₁ first rises through zero at 0.89 eV, but with an ε₂ of 25 that is too damped to count as a plasmon. The lowest zero that is sharp, or has little loss, is the plasmon at 13.18 eV.", "For light polarised in the direction in which the crystal conducts best, the ε₂ of the transitions between bands is already over 1 at 0.3 eV, the lowest energy that is looked at, so no onset is given. A clear window, in which it stays under 1 just above the plasmon, is looked for only where the plasmon lies under 5 eV.", "At 633 nm, depending on the polarisation, the reflectance runs from 47 to 52%, a contrast of 5 points.", "The absorption of a small sphere of it in water has no strong, clear peak between 0.5 and 5 eV, but rises to 80 μm² per μm³ by 5 eV. The sphere's plasmon needs ε₁ near −3.5 and a small ε₂.", "From 0.40 eV to 0.75 eV, ε₁ is negative for one polarisation and positive for another, and that is the widest of several such stretches. But to count as hyperbolic it has to be larger in size than ε₂ in both, and no such range is 0.05 eV wide. Within that stretch it comes nearest at 0.52 eV, where ε is −16 + 41i along b and 6.2 + 53i perpendicular to the bc plane."]}, "run_times": {"this_property": ["r²SCAN single point with independent-particle optics (11 atoms, 315 k-points, 117 empty bands): 13 min on 16 vCPUs (AMD EPYC)."]}}